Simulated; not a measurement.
{"formula": "CaTi4O9", "space_group": "P4/n", "property": "elastic stiffness", "method": {"name": "r²SCAN, from the stresses under strains of about 1% with the atoms relaxed, at 0 K", "program": "dft", "known_error": "In our tests of r²SCAN on semiconductors and insulators without moments, the bulk modulus was typically 6% from the measured one (167 crystals), and the shear modulus 4%, mostly too high (57)."}, "notes": ["The constants are the independent ones, in Voigt's notation, with x along a and y in the plane of a and b.", "The first three moduli are a polycrystal's, as Hill's means of Reuss's and Voigt's bounds, and they give the sound speeds and the Debye temperature. The hydrostatic bulk modulus is a single crystal's, in the limit of zero pressure. The minimum conductivity is Cahill's estimate of what vibrations alone would carry in the same solid fully disordered, at high temperature, and isn't the crystal's.", "An elastically stable crystal can still have unstable vibrations.", "The remaining notes are on the crystal's structure and ground state.", "In a wide-gap oxide of Ti, V, Nb, Ta, Mo or W, the gap in r²SCAN is typically 0 to 15% below the measured edge of absorption, by our tests."], "caution": "Some of these results are doubtful; see the notes after them.", "structure": {"origin_choice": 2, "cell": {"a": 8.44, "c": 4.784}, "sites": [["Ca", "2c", 0.25, 0.25, 0.3318], ["Ti", "8g", 0.0384, 0.657, 0.1445], ["O", "2a", 0.25, 0.75, 0], ["O", "8g", -0.0028, 0.3235, 0.515], ["O", "8g", 0.0434, 0.1452, 0.0067]], "relaxed_in": "r²SCAN", "starting_structure": "a calculated one from the Materials Project"}, "values": {"bulk_modulus_GPa": 41.4, "shear_modulus_GPa": 45.3, "young_modulus_GPa": 99.6, "poisson_ratio": 0.1, "elastically_stable": true, "elastic_constants_GPa": {"C11": 190, "C12": 4.7, "C13": 8.3, "C33": 39.8, "C44": 28.7, "C66": 79.2, "C16": -25.6}, "density_g_per_cm3": 3.66, "hydrostatic_bulk_modulus_GPa": 31.6, "bulk_modulus_bounds_GPa": [31.6, 51.3], "shear_modulus_bounds_GPa": [36.8, 53.8], "universal_anisotropy_index": 2.9, "bulk_over_shear_modulus": 0.91, "young_moduli_along_x_y_z_GPa": [179, 179, 39.1], "linear_compressibilities_along_x_y_z_per_TPa": [4.15, 4.15, 23.4], "longitudinal_sound_speed_km_per_s": 5.27, "transverse_sound_speed_km_per_s": 3.52, "mean_sound_speed_km_per_s": 3.85, "debye_temperature_K": 498, "minimum_lattice_thermal_conductivity_W_per_m_K": 1.3}, "ground_state": {"method": "r²SCAN", "program": "dft", "energy_above_hull_meV_per_atom": 114, "magnetic_order": "none"}, "notes_on_the_results": {"notes": ["The crystal is so anisotropic that its polycrystal's moduli are only a rough guide.", "The remaining notes are on the crystal's structure and ground state.", "Another structure of this formula, one built by analogy in space group Pmmn, lies 83 meV per atom below the crystal."]}, "run_times": {"this_property": ["r²SCAN relaxation in a fixed cell for the elastic constants, 5 runs (28 atoms, 54 k-points): from 10 s (2 steps) to 36 s (6 steps) on 16 vCPUs (AMD EPYC), summing to 2.1 min."]}}